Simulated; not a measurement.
{"formula": "Ho3SbO3", "space_group": "C2/m", "property": "infrared spectrum", "method": {"name": "r²SCAN, from the harmonic vibrations at Γ and the Born charges", "program": "our DFT code", "known_error": "In our tests of r²SCAN on 200 measured infrared and Raman lines of 41 crystals, half of the frequencies were within 1.6% and nine in ten within 7%, soft ones worst, but no intensity was compared with a measurement; none of those tests used our PAW files with 4f in the core."}, "notes": ["By symmetry, the optical modes are 14Ag + 7Bg, seen in Raman spectra alone; and 6Au + 12Bu, seen in infrared spectra alone.", "Only a few kinds of bond are examined in naming a mode's motion, so it may also stretch others.", "The lines are at their harmonic, transverse frequencies. Stability away from Γ wasn't calculated. Intensities are areas, averaged over directions and for a mole of the formula as it's written. A relative one has the largest as 100, and is null where symmetry forbids the line. Brackets give the direction of the field that is absorbed. Only the main shares of the kinetic energy are given.", "The values leave out spin–orbit coupling.", "The remaining notes are on the crystal's structure and ground state.", "Ho is calculated as trivalent, with its 4f electrons held in the core, so their moment and levels are left out. Its PAW file is pslibrary's, regenerated with an added f projector that was set by agreement with VASP.", "The ground state's values with spin–orbit coupling are our DFT code's without it, plus the changes that VASP finds in r²SCAN, since our DFT code can't add it with our PAW files that hold 4f electrons in the core."], "values": {"infrared_active_lines": 18, "strongest_line_cm-1": 364, "its_intensity_km_per_mol": 1824, "total_intensity_km_per_mol": 7069, "highest_polar_longitudinal_frequency_cm-1": 590, "lines": [{"frequency_cm-1": 53, "symmetry": "Ag", "relative_intensity": null, "raman_active": true, "kinetic_energy": "Ho 81%, Sb 16%"}, {"frequency_cm-1": 69, "symmetry": "Bg", "relative_intensity": null, "raman_active": true, "kinetic_energy": "Ho 56%, Sb 41%"}, {"frequency_cm-1": 74, "symmetry": "Au (∥ b)", "relative_intensity": 0, "raman_active": false, "kinetic_energy": "Ho 95%"}, {"frequency_cm-1": 76, "symmetry": "Bu (⊥ b)", "relative_intensity": 0, "raman_active": false, "kinetic_energy": "Ho 95%"}, {"frequency_cm-1": 80, "symmetry": "Ag", "relative_intensity": null, "raman_active": true, "kinetic_energy": "Ho 91%"}, {"frequency_cm-1": 92, "symmetry": "Bg", "relative_intensity": null, "raman_active": true, "kinetic_energy": "Sb 52%, Ho 47%"}, {"frequency_cm-1": 98, "symmetry": "Au (∥ b)", "relative_intensity": 12, "raman_active": false, "kinetic_energy": "Sb 63%, Ho 36%"}, {"frequency_cm-1": 102, "symmetry": "Bu (⊥ b)", "relative_intensity": 11, "raman_active": false, "kinetic_energy": "Ho 58%, Sb 29%"}, {"frequency_cm-1": 102, "symmetry": "Ag", "relative_intensity": null, "raman_active": true, "kinetic_energy": "Ho 69%, Sb 22%"}, {"frequency_cm-1": 105, "symmetry": "Au (∥ b)", "relative_intensity": 3, "raman_active": false, "kinetic_energy": "Ho 81%, Sb 17%"}, {"frequency_cm-1": 110, "symmetry": "Bg", "relative_intensity": null, "raman_active": true, "kinetic_energy": "Ho 94%"}, {"frequency_cm-1": 111, "symmetry": "Ag", "relative_intensity": null, "raman_active": true, "kinetic_energy": "Ho 63%, Sb 33%"}, {"frequency_cm-1": 112, "symmetry": "Bu (⊥ b)", "relative_intensity": 7, "raman_active": false, "kinetic_energy": "Sb 77%, Ho 20%"}, {"frequency_cm-1": 117, "symmetry": "Bg", "relative_intensity": null, "raman_active": true, "kinetic_energy": "Ho 96%"}, {"frequency_cm-1": 126, "symmetry": "Bu (⊥ b)", "relative_intensity": 5, "raman_active": false, "kinetic_energy": "Ho 90%"}, {"frequency_cm-1": 126, "symmetry": "Ag", "relative_intensity": null, "raman_active": true, "kinetic_energy": "Sb 65%, Ho 34%"}, {"frequency_cm-1": 138, "symmetry": "Bu (⊥ b)", "relative_intensity": 4, "raman_active": false, "kinetic_energy": "Sb 50%, Ho 45%"}, {"frequency_cm-1": 145, "symmetry": "Ag", "relative_intensity": null, "raman_active": true, "kinetic_energy": "Sb 47%, Ho 43%"}, {"frequency_cm-1": 156, "symmetry": "Bu (⊥ b)", "relative_intensity": 8, "raman_active": false, "kinetic_energy": "Ho 84%, O 16%"}, {"frequency_cm-1": 164, "symmetry": "Ag", "relative_intensity": null, "raman_active": true, "kinetic_energy": "Ho 84%"}, {"frequency_cm-1": 171, "symmetry": "Ag", "relative_intensity": null, "raman_active": true, "kinetic_energy": "Ho 94%"}, {"frequency_cm-1": 231, "symmetry": "Bu (⊥ b)", "relative_intensity": 15, "raman_active": false, "kinetic_energy": "O 64%, Ho 35%"}, {"frequency_cm-1": 262, "symmetry": "Bu (⊥ b)", "relative_intensity": 34, "raman_active": false, "kinetic_energy": "O 87%", "motion": "stretches Ho–O"}, {"frequency_cm-1": 266, "symmetry": "Ag", "relative_intensity": null, "raman_active": true, "kinetic_energy": "O 69%, Ho 29%"}, {"frequency_cm-1": 336, "symmetry": "Ag", "relative_intensity": null, "raman_active": true, "kinetic_energy": "O 96%", "motion": "stretches Ho–O"}, {"frequency_cm-1": 364, "symmetry": "Au (∥ b)", "relative_intensity": 100, "raman_active": false, "kinetic_energy": "O 93%", "motion": "stretches Ho–O"}, {"frequency_cm-1": 388, "symmetry": "Au (∥ b)", "relative_intensity": 17, "raman_active": false, "kinetic_energy": "O 95%", "motion": "stretches Ho–O"}, {"frequency_cm-1": 389, "symmetry": "Ag", "relative_intensity": null, "raman_active": true, "kinetic_energy": "O 98%", "motion": "stretches Ho–O"}, {"frequency_cm-1": 399, "symmetry": "Bg", "relative_intensity": null, "raman_active": true, "kinetic_energy": "O 98%", "motion": "stretches Ho–O"}, {"frequency_cm-1": 403, "symmetry": "Bg", "relative_intensity": null, "raman_active": true, "kinetic_energy": "O 96%", "motion": "stretches Ho–O"}, {"frequency_cm-1": 406, "symmetry": "Bu (⊥ b)", "relative_intensity": 78, "raman_active": false, "kinetic_energy": "O 96%", "motion": "stretches Ho–O"}, {"frequency_cm-1": 424, "symmetry": "Ag", "relative_intensity": null, "raman_active": true, "kinetic_energy": "O 98%", "motion": "stretches Ho–O"}, {"frequency_cm-1": 425, "symmetry": "Bu (⊥ b)", "relative_intensity": 59, "raman_active": false, "kinetic_energy": "O 94%", "motion": "stretches Ho–O"}, {"frequency_cm-1": 428, "symmetry": "Au (∥ b)", "relative_intensity": 0, "raman_active": false, "kinetic_energy": "O 97%", "motion": "stretches Ho–O"}, {"frequency_cm-1": 487, "symmetry": "Bg", "relative_intensity": null, "raman_active": true, "kinetic_energy": "O 99%", "motion": "stretches Ho–O"}, {"frequency_cm-1": 489, "symmetry": "Bu (⊥ b)", "relative_intensity": 19, "raman_active": false, "kinetic_energy": "O 99%", "motion": "stretches Ho–O"}, {"frequency_cm-1": 495, "symmetry": "Ag", "relative_intensity": null, "raman_active": true, "kinetic_energy": "O 96%", "motion": "stretches Ho–O"}, {"frequency_cm-1": 539, "symmetry": "Bu (⊥ b)", "relative_intensity": 15, "raman_active": false, "kinetic_energy": "O 97%", "motion": "stretches Ho–O"}, {"frequency_cm-1": 558, "symmetry": "Ag", "relative_intensity": null, "raman_active": true, "kinetic_energy": "O 99%", "motion": "stretches Ho–O"}]}, "structure": {"cell": {"a": 12.964, "b": 3.83, "c": 11.606, "beta": 118.51}, "sites": [["Ho", "4i", 0.1205, 0, 0.4414], ["Ho", "4i", 0.129, 0, 0.9005], ["Ho", "4i", 0.344, 0, 0.7934], ["Sb", "4i", 0.3806, 0, 0.3189], ["O", "4i", 0.0629, 0, 0.1938], ["O", "4i", 0.3106, 0, 0.5911], ["O", "4i", 0.3374, 0, 0.9862]], "relaxed_in": "r²SCAN", "starting_structure": "a measured one from the Crystallography Open Database"}, "ground_state": {"method": "r²SCAN", "program": "our DFT code", "energy_above_hull_meV_per_atom": 37, "magnetic_order_without_4f_moments": "none"}, "notes_on_the_results": {"notes": ["The Born charges, as means over directions and each element's atoms, are 4.13 for Ho, −2.92 for Sb and −3.16 for O. A line's dipole needn't follow from the mean Born charges, since their principal values run from 3.00 to 4.99 for Ho, from −4.12 to −2.14 for Sb and from −4.69 to −2.00 for O.", "The remaining notes are on the crystal's structure and ground state.", "At its size, the gap in r²SCAN is typically 20 to 40% too narrow, by our tests, and can be under half the real one."]}, "run_times": {"this_property": ["Our DFT code, r²SCAN DFPT Γ-point phonons, permittivity and Born charges with their ground state (14 atoms, 108 k-points, 1,152-point k-mesh for the field's response in a reduced basis): 28 min on 16 vCPUs (Intel Xeon)."]}}